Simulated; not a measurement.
{"series": "A vacancy of O, in a stack of amorphous SiO₂ between TaN(001) electrodes with 4.0 more O per nm², by its depth", "what_changes": "its depth", "about": "These values are gathered from the members' own records, and the series may have further members that aren't given here. A pair of members is compared in the methods that have both. The methods disagree on it if two put it in opposite orders, each by more than any stated margin, and it's otherwise too close to tell if one is within that margin. Signs are counted likewise. A percentage is null where the mean size is within the margin. Agreement between methods doesn't show that they're right.", "quantities": [{"quantity": "the formation energy at the electrode's Fermi level, with atoms from their elements, in eV", "methods_and_checks": ["Plane-wave PAW DFT, with waves that fade out about a cutoff of 510 eV and end at 561, a shifted 2×2×1 k-mesh and 0.2 eV of Gaussian smearing, extrapolated to none. The meta-GGA r²SCAN relaxed all the atoms, and so did the screened hybrid HSE06 for a defect that was put over 3.5 Å into the oxide. The other values, with the meta-GGA LAK's and the GGA PBEsol's, are single points on r²SCAN's structures. Each functional's last run had a search for lower electronic states, and a free spin unless a note says otherwise. A hybrid gives the oxide the widest gap of these, and is the least suited to the metal. Against 10 measured barriers for electrons, in stacks with stoichiometric interfaces, HSE06 was 1.34 eV off on average (42% of their size), mostly too low. That failed our check, as it did no better between like cases than predicting no change. Against 8 measured barriers for electrons, in stacks with oxidised interfaces, HSE06 was 0.80 eV off on average (25% of their size), mostly too low. That failed our check, as it did no better between like cases than predicting no change. A defect's shift of the barrier had the measured sign in 9 of 9 cases in HSE06, as a median over sites, though 7 of those medians were under 0.1 eV. No formation energy or size of a shift was checked. The members also differ in their sites' own bonding. The cell is neutral, so any charge on the defect comes from the electrodes, whose Fermi level sets it. Every value is for this cell's 8.0 × 10¹³ defects per cm², with no correction to a lone defect. Inside the oxide that density favours smaller charges, lowers a positive defect's levels and raises a negative one's. No value has vibrations or temperature."], "members": [{"member": "2.2 Å from the electrode's outer plane at interface 1, where O275 had one Si and one Ta", "note": "In the scavenging energy for a vacancy of N, the O ended 1.8 Å from that site, in a void beside it. ", "HSE06": 6.04, "LAK": 6.13, "r²SCAN": 6.2, "PBEsol": 5.87}, {"member": "3.9 Å from the electrode's outer plane at interface 1, in the amorphous SiO₂, where O259 had two Si", "note": "In the scavenging energy for a vacancy of N, the O ended 1.8 Å from that site, in a void beside it. ", "HSE06": 5.22, "LAK": 5.34, "r²SCAN": 5.39}, {"member": "5.9 Å from the electrode's outer plane at interface 1, in the amorphous SiO₂, where O201 had two Si", "note": "Its charge state is 0 in HSE06, LAK and r²SCAN. In the scavenging energy for a vacancy of N, the O ended 1.8 Å from that site, in a void beside it. ", "HSE06": 5.69, "LAK": 5.68, "r²SCAN": 5.77}, {"member": "7.6 Å from the electrode's outer plane at interface 1, in the amorphous SiO₂, where O204 had two Si", "note": "Its charge state is 0 in HSE06, LAK and r²SCAN. In the scavenging energy for a vacancy of N, the O ended 1.8 Å from that site, in a void beside it. ", "HSE06": 5.92, "LAK": 6.12, "r²SCAN": 6.1}, {"member": "9.9 Å from the electrode's outer plane at interface 2, in the amorphous SiO₂, where O187 had two Si", "note": "Its charge state is 0 in HSE06, LAK and r²SCAN. In the scavenging energy for a vacancy of N, the O ended 1.8 Å from that site, in a void beside it. ", "HSE06": 5.52, "LAK": 5.74, "r²SCAN": 5.72}, {"member": "8.0 Å from the electrode's outer plane at interface 2, in the amorphous SiO₂, where O205 had two Si", "note": "Its charge state is 0 in HSE06, LAK and r²SCAN. In the scavenging energy for a vacancy of N, the O ended 1.8 Å from that site, in a void beside it. ", "HSE06": 5.23, "LAK": 5.44, "r²SCAN": 5.45}, {"member": "5.8 Å from the electrode's outer plane at interface 2, in the amorphous SiO₂, where O257 had two Si", "note": "Its charge state is 0 in HSE06, LAK and r²SCAN. In the scavenging energy for a vacancy of N, the O ended 1.8 Å from that site, in a void beside it. ", "HSE06": 4.87, "LAK": 4.92, "r²SCAN": 5.05}, {"member": "3.9 Å from the electrode's outer plane at interface 2, in the amorphous SiO₂, where O165 had two Si", "note": "In the scavenging energy for a vacancy of N, the O ended 1.8 Å from that site, in a void beside it. ", "HSE06": 4.37, "LAK": 4.47, "r²SCAN": 4.57}, {"member": "2.0 Å from the electrode's outer plane at interface 2, where O139 had one Si and one Ta", "note": "In the scavenging energy for a vacancy of N, the O ended 1.8 Å from that site, in a void beside it. ", "HSE06": 5.46, "LAK": 5.8, "r²SCAN": 5.74, "PBEsol": 5.27}], "agreement": {"margin": 0.05, "all methods": {"on_each_member's_sign": {"agree": 9, "disagree": 0}, "on_each_pair's_order": {"agree": 31, "disagree": 3, "too_close_to_tell": 2}}, "LAK against HSE06": {"on_each_member's_sign": {"agree": 9, "disagree": 0}, "on_each_pair's_order": {"agree": 31, "disagree": 3, "too_close_to_tell": 2}, "mean_difference": 0.147, "mean_absolute_difference_as_percent_of_the_mean_size": 2.8, "mean_absolute_difference_in_changes_between_members_as_percent_of_their_mean_size": 20.3}, "r²SCAN against HSE06": {"on_each_member's_sign": {"agree": 9, "disagree": 0}, "on_each_pair's_order": {"agree": 32, "disagree": 0, "too_close_to_tell": 4}, "mean_difference": 0.186, "mean_absolute_difference_as_percent_of_the_mean_size": 3.5, "mean_absolute_difference_in_changes_between_members_as_percent_of_their_mean_size": 9.6}, "PBEsol against HSE06": {"on_each_member's_sign": {"agree": 2, "disagree": 0}, "on_each_pair's_order": {"agree": 1, "disagree": 0}, "mean_difference": -0.18, "mean_absolute_difference_as_percent_of_the_mean_size": 3.1, "mean_absolute_difference_in_changes_between_members_as_percent_of_their_mean_size": 3.4}}}, {"quantity": "the shift of the electron barrier at the nearer interface, in eV", "methods_and_checks": ["Plane-wave PAW DFT, with waves that fade out about a cutoff of 510 eV and end at 561, a shifted 2×2×1 k-mesh and 0.2 eV of Gaussian smearing, extrapolated to none. The meta-GGA r²SCAN relaxed all the atoms, and so did the screened hybrid HSE06 for a defect that was put over 3.5 Å into the oxide. The other values, with the meta-GGA LAK's and the GGA PBEsol's, are single points on r²SCAN's structures. Each functional's last run had a search for lower electronic states, and a free spin unless a note says otherwise. A hybrid gives the oxide the widest gap of these, and is the least suited to the metal. Against 10 measured barriers for electrons, in stacks with stoichiometric interfaces, HSE06 was 1.34 eV off on average (42% of their size), mostly too low. That failed our check, as it did no better between like cases than predicting no change. Against 8 measured barriers for electrons, in stacks with oxidised interfaces, HSE06 was 0.80 eV off on average (25% of their size), mostly too low. That failed our check, as it did no better between like cases than predicting no change. A defect's shift of the barrier had the measured sign in 9 of 9 cases in HSE06, as a median over sites, though 7 of those medians were under 0.1 eV. No formation energy or size of a shift was checked. The members also differ in their sites' own bonding. The cell is neutral, so any charge on the defect comes from the electrodes, whose Fermi level sets it. Every value is for this cell's 8.0 × 10¹³ defects per cm², with no correction to a lone defect. Inside the oxide that density favours smaller charges, lowers a positive defect's levels and raises a negative one's. No value has vibrations or temperature."], "members": [{"member": "2.2 Å from the electrode's outer plane at interface 1, where O275 had one Si and one Ta", "note": "In the scavenging energy for a vacancy of N, the O ended 1.8 Å from that site, in a void beside it. ", "HSE06": 0.26, "LAK": 0.25, "r²SCAN": 0.25, "PBEsol": 0.24}, {"member": "3.9 Å from the electrode's outer plane at interface 1, in the amorphous SiO₂, where O259 had two Si", "note": "In the scavenging energy for a vacancy of N, the O ended 1.8 Å from that site, in a void beside it. ", "HSE06": 0.06, "LAK": 0.03, "r²SCAN": 0.03}, {"member": "3.9 Å from the electrode's outer plane at interface 2, in the amorphous SiO₂, where O165 had two Si", "note": "In the scavenging energy for a vacancy of N, the O ended 1.8 Å from that site, in a void beside it. ", "HSE06": -0.15, "LAK": -0.14, "r²SCAN": -0.14}, {"member": "2.0 Å from the electrode's outer plane at interface 2, where O139 had one Si and one Ta", "note": "In the scavenging energy for a vacancy of N, the O ended 1.8 Å from that site, in a void beside it. ", "HSE06": 0.12, "LAK": 0.12, "r²SCAN": 0.12, "PBEsol": 0.13}], "agreement": {"margin": 0.02, "all methods": {"on_each_member's_sign": {"agree": 4, "disagree": 0}, "on_each_pair's_order": {"agree": 6, "disagree": 0}}, "LAK against HSE06": {"on_each_member's_sign": {"agree": 4, "disagree": 0}, "on_each_pair's_order": {"agree": 6, "disagree": 0}, "mean_difference": -0.0075, "mean_absolute_difference_as_percent_of_the_mean_size": 8.5, "mean_absolute_difference_in_changes_between_members_as_percent_of_their_mean_size": 10.1}, "r²SCAN against HSE06": {"on_each_member's_sign": {"agree": 4, "disagree": 0}, "on_each_pair's_order": {"agree": 6, "disagree": 0}, "mean_difference": -0.0075, "mean_absolute_difference_as_percent_of_the_mean_size": 8.5, "mean_absolute_difference_in_changes_between_members_as_percent_of_their_mean_size": 10.1}, "PBEsol against HSE06": {"on_each_member's_sign": {"agree": 2, "disagree": 0}, "on_each_pair's_order": {"agree": 1, "disagree": 0}, "mean_difference": -0.005, "mean_absolute_difference_as_percent_of_the_mean_size": 7.9, "mean_absolute_difference_in_changes_between_members_as_percent_of_their_mean_size": 21.4}}}]}